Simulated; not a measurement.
{"formula": "MgZnTe2", "space_group": "Pnma", "property": "orbital make-up of the electronic states", "method": {"name": "r²SCAN+rVV10, with Löwdin's projections of the states", "program": "our DFT code", "known_error": "In our tests on 61 crystals, our DFT code and VASP agreed within 0.05 eV on a centre and 1 point on a share nine times in ten, but another choice of orbitals often changes a share by 10 to 60% of itself, and typically moves a centre by 0.1 eV, or by 0.3 for an early metal's d and 0.7 for a metal's p."}, "notes": ["Our DFT code projects the states on free atoms' orbitals, made orthogonal by Löwdin's method, and our own script averages over energy, so counts and shares are approximate.", "A shell's centre is the mean energy of the middle 80% of its filled states, over all its element's atoms, and its marks are the means around their 10% and 90% points. Its count includes its share of the bonds, so a formally empty shell has one too.", "In our tests against measurement (in arXiv:1505.05245 and arXiv:2007.11150), r²SCAN put the d states of Zn and Cd 1.6 to 3.2 eV too high.", "Energies are from the valence-band top, and states are counted down to −17 eV. A shell may have gaps between its marks, so its centre is a mean and needn't be a level. Weight in a distant band can pull a mark far out, and the centre too.", "The shares of the highest filled and the lowest empty state are means over any states that are degenerate with them. Those within 0.3 eV can differ, since a flatter band nearby can outweigh that state.", "These states are calculated without spin–orbit coupling, which would split Te 5p.", "The remaining notes are on the crystal's structure and ground state.", "The gap in r²SCAN+rVV10 is typically 20 to 30% too narrow, by our tests.", "With spin–orbit coupling a gap in r²SCAN+rVV10 is usually too narrow, so it needn't be nearer the real one than the gap without."], "caution": "Some of these results are doubtful; see the notes after them.", "structure": {"cell": {"a": 11.2, "b": 4.424, "c": 11.513}, "sites": [["Mg", "4c", 0.0399, 0.25, 0.1249], ["Zn", "4c", 0.1137, 0.25, 0.5491], ["Te", "4c", 0.3453, 0.25, 0.5339], ["Te", "4c", 0.4765, 0.25, 0.1437]], "relaxed_in": "r²SCAN+rVV10", "starting_structure": "a calculated one from the Alexandria database"}, "values": {"filled_shells": {"Zn 3d": {"electrons_per_atom": 10.0, "centre_eV": -6.58, "lower_mark_eV": -6.7, "upper_mark_eV": -6.4}, "Te 5s": {"electrons_per_atom": 1.9, "centre_eV": -10.52, "lower_mark_eV": -11.0, "upper_mark_eV": -8.5}, "Te 5p": {"electrons_per_atom": 5.2, "centre_eV": -1.82, "lower_mark_eV": -4.0, "upper_mark_eV": -0.6}}, "shares_within_0.3_eV_of_the_valence_band_top_percent": {"Te 5p": 95, "Zn 3d": 2, "the rest": 3}, "shares_within_0.3_eV_of_the_conduction_band_bottom_percent": {"Te 5p": 29, "Te 5s": 3, "the rest": 68}, "shares_of_the_highest_filled_state_percent": {"Te 5p": 96, "Zn 3d": 2, "the rest": 2}, "shares_of_the_lowest_empty_state_percent": {"Te 5p": 28, "Te 5s": 3, "the rest": 69}}, "ground_state": {"method": "r²SCAN+rVV10", "program": "our DFT code", "energy_above_hull_meV_per_atom": 144, "magnetic_order": "none"}, "notes_on_the_results": {"notes": ["The rest of the states lies in shells that aren't named, such as most elements' outer s, or in no orbital, as between the atoms. At the conduction-band bottom it is so large that the named shells are a poor description. Most metals' empty p shells aren't projected on, so their neighbours' counts and shares take in part of that weight.", "The remaining notes are on the crystal's structure and ground state.", "Another structure of this formula, one from Alexandria in space group I-42d, lies 128 meV per atom below the crystal."]}, "run_times": {"this_property": ["Our DFT code, r²SCAN+rVV10 single point with density of states (16 atoms, 54 k-points, 325-point k-mesh for the density of states): 53 s on 16 vCPUs (Intel Xeon)."]}}